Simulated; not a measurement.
{"formula": "MgZn3Se4", "space_group": "P-43m", "property": "a dopant's or impurity's charge states, levels and formation energy", "of": {"defect": "Re on Zn's site"}, "series": ["Guests on Zn's site in MgZn3Se4 (P-43m)", "Re on Zn's site in different crystals"], "results": {"r²SCAN": {"method": {"name": "r²SCAN supercell at one k-point, searched from several starting structures in PBEsol, corrected for its size, and set against HSE06's band edges, with the energies of the states that are stable or nearly so from a larger supercell of 96 atoms", "program": "VASP 6.6.1 for the supercells and the alignment of the band edges, and our DFT code for the host's permittivities, gap in HSE06 and competing phases, with our own scripts for the search, the relaxations and the size correction", "known_error": "As it's run here, against 33 measured levels of 4d and 5d metals on a site (21 in Si or Ge), this method was 0.18 eV off on average, or 14% of the gap (35% at worst), and mostly too high, where guessing mid-gap is 26% off. Any that it didn't find in the gap (5) count as at its edge. That passed our mark. The tests of the method as it's run here weren't blind: the calculation, and our rules for which values count, were refined after results on those cases had been seen, though nothing was fitted to them. Formation energies were checked only for 8 interstitial 3d metals in Si, and were 0.43 eV (16%) from measured ones on average, and mostly too low.", "formation_energies": "They are VASP's, all raised by 0.02 eV, which is our DFT code's difference from it on single points at a charge of +1, each with its own elements. That is because VASP's PAW files here are lighter."}, "values": {"host_band_gap_in_HSE06_eV": 2.64, "stable_charges": [3, 2, 1, 0, -1], "transition_levels": [{"charges": "+3/+2", "above_valence_band_eV": 0.21, "below_conduction_band_eV": 2.43}, {"charges": "+2/+1", "above_valence_band_eV": 0.82, "below_conduction_band_eV": 1.82}, {"charges": "+1/0", "rests_on": "the carrier's orbital in the distorted cell without it, which avoids self-interaction", "above_valence_band_eV": 1.9, "below_conduction_band_eV": 0.74, "kind": "electron localised at the defect"}, {"charges": "0/-1", "above_valence_band_eV": null, "below_conduction_band_eV": null}], "formation_energy_with_fermi_level_at_valence_band_top_eV": {"+4": 2.96, "+3": 2.12, "+2": 2.33, "+1": 3.15, "0": 5.04, "-1": 7.46, "-2": 10.7}, "formation_energy_with_fermi_level_in_mid_gap_eV": 4.47, "growth_for_these_energies": {"chemical_potentials_from_elements_at_0_K_eV": {"Re": 0.0, "Zn": 0.0}}, "unpaired_electrons": {"+3": 2, "+2": 1, "+1": null, "0": 1, "-1": 4}, "capture_of_a_carrier": {"charge_before": 2, "captures": "electron", "zero_phonon_line_eV": 1.82, "relaxation_energy_eV": 0.23, "mean_phonon_energy_meV": 26, "huang_rhys_factor": 8.7, "classical_barrier_to_nonradiative_capture_eV": 2.78, "emission_peak_if_radiative_eV": 1.59, "emission_width_at_300_K_eV": 0.27}}, "bader_charges": {"method": "Bader's partition of r²SCAN's density in our DFT code, on VASP's structures and spins, in units of e. They are usually much smaller than formal charges.", "by_the_cell's_charge": {"+3": {"guest": 1.07, "atom_that_it_replaces": 0.84, "nearest_neighbours": [{"element": "Se", "count": 4, "mean_charge": -0.73, "in_the_perfect_crystal": -1.04}]}, "+2": {"guest": 0.97, "atom_that_it_replaces": 0.84, "nearest_neighbours": [{"element": "Se", "count": 4, "mean_charge": -0.81, "in_the_perfect_crystal": -1.04}]}, "+1": {"guest": 0.83, "atom_that_it_replaces": 0.84, "nearest_neighbours": [{"element": "Se", "count": 4, "mean_charge": -0.89, "in_the_perfect_crystal": -1.04}]}, "−1": {"guest": 0.56, "atom_that_it_replaces": 0.84, "nearest_neighbours": [{"element": "Zn", "count": 1, "mean_charge": 0.53, "in_the_perfect_crystal": 0.84}, {"element": "Se", "count": 4, "mean_charge": -1.03, "in_the_perfect_crystal": -1.04}]}}}, "second_code": {"method": "Our DFT code repeated the stable states in r²SCAN as single points on VASP's structures and spins, with its own PAW files and its own energies of the elements. It then searched each for a lower electronic state, with the spin free and the atoms held. The structures, the band edges, any change in a larger supercell and any hydrogen-like estimate are taken from the first calculation, so those aren't checked. For a localised carrier only the closed shell at its structure was repeated, since its energy is taken from that.", "levels_above_valence_band": {"(+3/+2)": {"VASP_eV": 0.21, "dft_eV": 0.23, "difference_as_percent_of_the_gap": 0.8}, "(+2/+1)": {"VASP_eV": 0.82, "dft_eV": 0.86, "difference_as_percent_of_the_gap": 1.4}, "(+1/0)": {"VASP_eV": 1.9, "dft_eV": 1.91, "difference_as_percent_of_the_gap": 0.6}}, "formation_energy_from_the_elements_in_mid_gap": {"VASP_eV": 4.45, "dft_eV": 4.47, "difference_as_percent": 0.4}, "search_by_charge": {"+3": "It found no state more than 0.05 eV lower.", "+2": "It found no state more than 0.05 eV lower.", "+1": "It found no state more than 0.05 eV lower.", "−1": "It found no state more than 0.05 eV lower."}}, "g0w0": {"method": "Our DFT code ran G₀W₀ from r²SCAN, without spin–orbit coupling, on the host's own cell, with a k-mesh of 3×3×3, and on the defect's closed shells, with the supercell's 48 sites and one k-point. A closed shell's quasiparticle gives the level with the atoms held, and our own code corrects that for the cell's size, taking its charge as a point. VASP's energy of the relaxation that follows is added where an electron leaves, and subtracted where one arrives. A level that takes several electrons at once is the mean of its steps. These levels weren't converged in the cell's size or checked against measurements, and a d or f level can depend strongly on the functional from which G₀W₀ starts.", "host's_gap_eV": 3.07, "levels": {"(+2/+1)": {"r²SCAN's_level_as_percent_of_HSE06's_gap": 31, "G₀W₀'s_level_above_its_valence_band_eV": 1.1, "as_percent_of_its_gap": 36, "steps": [{"from_charge": 1, "to_charge": 2, "G₀W₀'s_level_with_the_atoms_held_eV": 0.79, "r²SCAN's_relaxation_energy_eV": 0.28, "change_in_a_larger_supercell_eV": 0.03}]}}}}, "HSE06": {"method": {"name": "HSE06 supercell at one k-point, with the atoms relaxed from where r²SCAN left them after a search in PBEsol, and also from where the other hybrid did, and corrected for its size, with r²SCAN's changes of energy in a larger supercell of 96 atoms", "program": "Our DFT code, after the semilocal runs in VASP 6.6.1, with our own scripts for the search, the relaxations and the size correction", "known_error": "As it's run here, against 33 measured levels of 4d and 5d metals on a site (21 in Si or Ge), this method was 0.12 eV off on average, or 10% of the gap (32% at worst), and mostly too high, where guessing mid-gap is 26% off. Any that it didn't find in the gap (6) count as at its edge. That passed our mark. The tests of the method as it's run here weren't blind: the calculation, and our rules for which values count, were refined after results on those cases had been seen, though nothing was fitted to them."}, "values": {"host_band_gap_eV": 2.64, "stable_charges": [3, 2, 1, 0], "transition_levels": [{"charges": "+3/+2", "above_valence_band_eV": 0.05, "below_conduction_band_eV": 2.58}, {"charges": "+2/+1", "above_valence_band_eV": 0.72, "below_conduction_band_eV": 1.92}, {"charges": "+1/0", "above_valence_band_eV": 1.38, "below_conduction_band_eV": 1.26}], "capture_of_a_carrier": {"charge_before": 2, "captures": "electron", "zero_phonon_line_eV": 1.92, "relaxation_energy_eV": 0.25, "mean_phonon_energy_meV": 28, "huang_rhys_factor": 9.2, "classical_barrier_to_nonradiative_capture_eV": 2.74, "emission_peak_if_radiative_eV": 1.67, "emission_width_at_300_K_eV": 0.28}}}, "DD-RSH-CAM": {"method": {"name": "DD-RSH-CAM supercell at one k-point, with the atoms relaxed from where r²SCAN left them after a search in PBEsol, and corrected for its size, with r²SCAN's changes of energy in a larger supercell of 96 atoms", "program": "Our DFT code, after the semilocal runs in VASP 6.6.1, with our own scripts for the search, the relaxations and the size correction", "known_error": "As it's run here, against 31 measured levels of 4d and 5d metals on a site (21 in Si or Ge), this method was 0.17 eV off on average, or 13% of the gap (32% at worst), and mostly too high, where guessing mid-gap is 25% off. Any that it didn't find in the gap (6) count as at its edge. That passed our mark. It gave no value for 2 more. The tests of the method as it's run here weren't blind: the calculation, and our rules for which values count, were refined after results on those cases had been seen, though nothing was fitted to them."}, "values": {"host_band_gap_eV": 3.37, "stable_charges": [3, 2, 1, 0], "transition_levels": [{"charges": "+3/+2", "above_valence_band_eV": 0.29, "below_conduction_band_eV": 3.08}, {"charges": "+2/+1", "above_valence_band_eV": 0.83, "below_conduction_band_eV": 2.54}, {"charges": "+1/0", "above_valence_band_eV": 1.49, "below_conduction_band_eV": 1.88}], "capture_of_a_carrier": {"charge_before": 0, "captures": "hole", "zero_phonon_line_eV": 1.49, "relaxation_energy_eV": 0.49, "mean_phonon_energy_meV": 22, "huang_rhys_factor": 21.8, "classical_barrier_to_nonradiative_capture_eV": 0.51, "emission_peak_if_radiative_eV": 1.0, "emission_width_at_300_K_eV": 0.39}}}}, "agreement": "The functionals r²SCAN, HSE06 and DD-RSH-CAM agree that this defect can turn positive (a donor level), but not on whether it can also turn negative (an acceptor level): in r²SCAN it is stable at a charge of +3, +2, +1, 0 and −1; in HSE06 and DD-RSH-CAM at +3, +2, +1 and 0. A level counts here however deep it is, and needn't dope the crystal. Of the levels that can be compared, (+1/0) differs most: r²SCAN, HSE06 and DD-RSH-CAM put it 72%, 52% and 44% of the way up their gaps, and differ by 28% of the gap. Levels that aren't settled in r²SCAN are left out of this comparison, and may differ more. These results aren't independent: the hybrids start from r²SCAN's structures and spins, or from each other's, and try no other charge, and r²SCAN takes HSE06's band edges. At a charge of +1 their spins differ, with a net moment of 0 μB in r²SCAN, 0 μB in HSE06 and 4 μB in DD-RSH-CAM. At a charge of 0 their spins differ, with a net moment of 1 μB in r²SCAN, 5 μB in HSE06 and 5 μB in DD-RSH-CAM.", "formation_energy_from_the_elements_in_mid_gap": {"about": "The guest comes from its element at 0 K, and any atom that it replaces returns to its own, so no compound limits their chemical potentials. The Fermi level is in the middle of HSE06's gap, and each method has its own lowest charge there. The elements have r²SCAN's structures and magnetic orders in each method, but for weak moments and moves worth under 0.05 eV, and any change that r²SCAN found in a larger supercell is added in each. Unless it's noted otherwise, the r²SCAN and rev-vdW-DF2 values are VASP's, shifted by our DFT code's difference from it on single points in r²SCAN. The HSE06 value comes from the same code and supercells as its levels, with no dispersion forces. The rev-vdW-DF2 value comes from single points in VASP on r²SCAN's structures and spins, at each charge within 0.5 eV of the lowest in r²SCAN. HSE06's and rev-vdW-DF2's formation energies haven't been checked against measurements. HSE06's value rests on elemental Re, and a hybrid is poorly suited to a metal with partly filled d bands.", "r²SCAN": {"program": "VASP, shifted towards our DFT code", "charge": 1, "energy_eV": 4.47}, "HSE06": {"program": "our DFT code", "charge": 1, "energy_eV": 4.37, "by_charge_with_fermi_level_at_valence_band_top_eV": {"+3": 2.28, "+2": 2.33, "+1": 3.05, "0": 4.43}}, "rev-vdW-DF2": {"program": "VASP, shifted towards our DFT code", "charge": 1, "energy_eV": 4.55}, "agreement": {"on_the_sign": "they agree", "spread_eV": 0.18, "spread_as_percent_of_the_mean_size": 4}}, "explaining_quantities": {"about": "These are for the first supercell, and the charges that came out stable, except those whose energy is only an estimate. Each functional relaxes from the last one's structure, and stops once it's predicted to gain under 8 meV more (16 in r²SCAN, after its first step), so distances may be a few hundredths of an Å off its own minimum, or still the last one's. One k-point can split bonds that should be equal, by as much as 6% for a soft centre in a narrow gap, and so a splitting of that size doesn't show a real distortion. A guest's move off its site may be false too. Orbitals are Kohn–Sham ones at the supercell's one k-point, which misses the band edges, and count from that functional's own valence-band top with no correction for the cell's charge, so they aren't transition levels. The nearest atoms needn't all be bonded.", "host_band_edges_on_r²SCAN's_structure_with_the_mean_potentials_aligned": {"r²SCAN": {"valence_band_top_eV": 0.0, "conduction_band_bottom_eV": 2.12}, "HSE06": {"valence_band_top_eV": -0.35, "conduction_band_bottom_eV": 2.29}}, "host_static_permittivity_in_r²SCAN_principal_values": [8.8, 8.8, 8.8], "r²SCAN": {"moments_and_shares": "within VASP's atomic spheres", "nearest_atoms_of_the_replaced_atom_Å": {"Se": [2.46, 2.46, 2.47, 2.47]}, "by_charge": {"+3": {"nearest_atoms_Å": {"Se": [2.37, 2.37, 2.38, 2.38]}, "guest_off_its_site_Å": 0.02, "largest_move_of_a_host_atom_Å": 0.22, "the_cell's_moment_μB": 2, "moment_on_the_guest_μB": 1.41, "highest_filled_orbital": {"eV": -0.34, "percent_on_the_guest": 40}, "lowest_empty_orbital": {"eV": 0.69, "percent_on_the_guest": 66}}, "+2": {"nearest_atoms_Å": {"Se": [2.4, 2.4, 2.41, 2.41]}, "guest_off_its_site_Å": 0.02, "largest_move_of_a_host_atom_Å": 0.14, "the_cell's_moment_μB": 1, "moment_on_the_guest_μB": 0.76, "highest_filled_orbital": {"eV": 0.47, "percent_on_the_guest": 66}, "lowest_empty_orbital": {"eV": 0.97, "percent_on_the_guest": 73}}, "+1": {"is_settled": false, "nearest_atoms_Å": {"Se": [2.44, 2.44, 2.44, 2.44]}, "guest_off_its_site_Å": 0.01, "largest_move_of_a_host_atom_Å": 0.07, "the_cell's_moment_μB": 0, "highest_filled_orbital": {"eV": 0.9, "percent_on_the_guest": 74}, "lowest_empty_orbital": {"eV": 1.93, "percent_on_the_guest": 68}}, "0": {"nearest_atoms_Å": {"Se": [2.45, 2.46, 2.46, 2.46]}, "guest_off_its_site_Å": 0.11, "largest_move_of_a_host_atom_Å": 0.12, "percent_of_the_trapped_carrier_on_the_guest": 69}, "-1": {"nearest_atoms_Å": {"Se": [2.52, 2.54, 2.64, 2.81], "Zn": [2.56]}, "guest_off_its_site_Å": 0.53, "largest_move_of_a_host_atom_Å": 1.32, "the_cell's_moment_μB": 4, "moment_on_the_guest_μB": 3.19, "highest_filled_orbital": {"eV": 1.12, "percent_on_the_guest": 36}, "lowest_empty_orbital": {"eV": 2.56, "percent_on_the_guest": 80}}}}, "HSE06": {"moments_and_shares": "Hirshfeld's and Voronoi's, in our DFT code", "nearest_atoms_of_the_replaced_atom_Å": {"Se": [2.46, 2.46, 2.47, 2.47]}, "by_charge": {"+3": {"nearest_atoms_Å": {"Se": [2.35, 2.35, 2.36, 2.36]}, "guest_off_its_site_Å": 0.02, "largest_move_of_a_host_atom_Å": 0.22, "the_cell's_moment_μB": 2, "moment_on_the_guest_μB": 1.32, "highest_filled_orbital": {"eV": -0.39, "percent_on_the_guest": 22}, "lowest_empty_orbital": {"eV": 1.29, "percent_on_the_guest": 52}}, "+2": {"nearest_atoms_Å": {"Se": [2.39, 2.39, 2.39, 2.39]}, "guest_off_its_site_Å": 0.02, "largest_move_of_a_host_atom_Å": 0.13, "the_cell's_moment_μB": 1, "moment_on_the_guest_μB": 0.72, "highest_filled_orbital": {"eV": 0.31, "percent_on_the_guest": 47}, "lowest_empty_orbital": {"eV": 1.65, "percent_on_the_guest": 57}}, "+1": {"nearest_atoms_Å": {"Se": [2.42, 2.42, 2.42, 2.42]}, "guest_off_its_site_Å": 0.01, "largest_move_of_a_host_atom_Å": 0.06, "the_cell's_moment_μB": 0, "highest_filled_orbital": {"eV": 0.74, "percent_on_the_guest": 55}, "lowest_empty_orbital": {"eV": 2.63, "percent_on_the_guest": 50}}, "0": {"nearest_atoms_Å": {"Se": [2.55, 2.56, 2.58, 2.58]}, "guest_off_its_site_Å": 0.06, "largest_move_of_a_host_atom_Å": 0.13, "the_cell's_moment_μB": 5, "moment_on_the_guest_μB": 3.85, "highest_filled_orbital": {"eV": 0.99, "percent_on_the_guest": 45}, "lowest_empty_orbital": {"eV": 3.38, "percent_on_the_guest": 64}}}}, "DD-RSH-CAM": {"moments_and_shares": "Hirshfeld's and Voronoi's, in our DFT code", "nearest_atoms_of_the_replaced_atom_Å": {"Se": [2.47, 2.47, 2.47, 2.47]}, "by_charge": {"+3": {"nearest_atoms_Å": {"Se": [2.35, 2.35, 2.36, 2.36]}, "guest_off_its_site_Å": 0.02, "largest_move_of_a_host_atom_Å": 0.22, "the_cell's_moment_μB": 2, "moment_on_the_guest_μB": 1.44, "highest_filled_orbital": {"eV": -0.52, "percent_on_the_guest": 13}, "lowest_empty_orbital": {"eV": 1.92, "percent_on_the_guest": 53}}, "+2": {"nearest_atoms_Å": {"Se": [2.38, 2.39, 2.39, 2.39]}, "guest_off_its_site_Å": 0.02, "largest_move_of_a_host_atom_Å": 0.13, "the_cell's_moment_μB": 1, "moment_on_the_guest_μB": 0.77, "highest_filled_orbital": {"eV": 0.21, "percent_on_the_guest": 43}, "lowest_empty_orbital": {"eV": 2.28, "percent_on_the_guest": 58}}, "+1": {"nearest_atoms_Å": {"Se": [2.48, 2.49, 2.49, 2.49]}, "guest_off_its_site_Å": 0.02, "largest_move_of_a_host_atom_Å": 0.2, "the_cell's_moment_μB": 4, "moment_on_the_guest_μB": 3.14, "highest_filled_orbital": {"eV": 0.48, "percent_on_the_guest": 36}, "lowest_empty_orbital": {"eV": 2.45, "percent_on_the_guest": 45}}, "0": {"nearest_atoms_Å": {"Se": [2.56, 2.56, 2.58, 2.59]}, "guest_off_its_site_Å": 0.07, "largest_move_of_a_host_atom_Å": 0.14, "the_cell's_moment_μB": 5, "moment_on_the_guest_μB": 3.96, "highest_filled_orbital": {"eV": 0.89, "percent_on_the_guest": 41}, "lowest_empty_orbital": {"eV": 4.23, "percent_on_the_guest": 60}}}}}, "structure": {"host": {"relaxed_in": "r²SCAN", "relaxed_by": "our DFT code", "cell": {"a": 5.738}, "sites": [["Mg", "1a", 0, 0, 0], ["Zn", "3c", 0, 0.5, 0.5], ["Se", "4e", 0.2562, 0.2562, 0.2562]], "starting_structure": "an ordered model of a disordered alloy, made by putting other elements into a structure from the Materials Project or the Crystallography Open Database and relaxing it with the learned potential PET-OMat"}, "defect_in_r²SCAN": {"supercell_vectors_Å": [[-5.738, -5.738, 5.738], [-5.738, 5.738, 5.738], [-5.738, 0.0, -11.475]], "the_16_nearest_atoms_from_the_guest_by_charge_Å": {"+3": [["Se", -1.44, 1.33, -1.34], ["Se", 1.44, 1.33, 1.34], ["Se", 1.44, -1.34, -1.34], ["Se", -1.44, -1.35, 1.34], ["Mg", 0.08, -2.91, 2.9], ["Mg", -0.08, -2.91, -2.91], ["Mg", -0.04, 2.89, 2.92], ["Mg", 0.05, 2.89, -2.93], ["Zn", -2.95, -2.98, -0.17], ["Zn", -2.97, 0.13, 2.97], ["Zn", 2.96, -2.99, 0.16], ["Zn", -2.99, 2.96, 0.11], ["Zn", 3.0, 2.96, -0.11], ["Zn", 2.98, 0.13, -2.98], ["Zn", 2.99, -0.16, 2.99], ["Zn", -2.98, -0.15, -3.0]], "+2": [["Se", 1.47, 1.34, 1.34], ["Se", -1.46, 1.34, -1.35], ["Se", 1.47, -1.36, -1.35], ["Se", -1.47, -1.36, 1.35], ["Mg", 0.06, -2.89, 2.88], ["Mg", -0.03, 2.88, 2.9], ["Mg", -0.05, -2.89, -2.89], ["Mg", 0.03, 2.88, -2.91], ["Zn", 2.91, -2.93, 0.1], ["Zn", -2.91, -2.94, -0.11], ["Zn", -2.94, 2.92, 0.06], ["Zn", -2.93, 0.08, 2.93], ["Zn", 2.95, 2.93, -0.08], ["Zn", 2.93, -0.1, 2.94], ["Zn", 2.93, 0.08, -2.94], ["Zn", -2.93, -0.1, -2.95]], "+1, not settled": [["Se", 1.46, 1.37, 1.38], ["Se", -1.47, 1.37, -1.38], ["Se", 1.46, -1.38, -1.39], ["Se", -1.46, -1.38, 1.39], ["Mg", -0.04, -2.89, -2.88], ["Mg", 0.04, -2.88, 2.88], ["Mg", -0.02, 2.88, 2.89], ["Mg", 0.02, 2.88, -2.89], ["Zn", 2.89, -2.89, 0.05], ["Zn", -2.89, -2.9, -0.05], ["Zn", -2.91, 2.89, 0.03], ["Zn", 2.9, 0.04, -2.9], ["Zn", 2.91, 2.9, -0.04], ["Zn", 2.91, -0.05, 2.9], ["Zn", -2.91, -0.06, -2.9], ["Zn", -2.91, 0.04, 2.9]], "0": [["Se", 1.45, 1.44, 1.35], ["Se", -1.48, 1.45, -1.31], ["Se", 1.56, -1.24, -1.43], ["Se", -1.56, -1.23, 1.45], ["Mg", -0.02, -2.72, -2.83], ["Mg", 0.0, -2.71, 2.85], ["Zn", 2.91, -2.74, 0.01], ["Zn", -2.92, -2.74, 0.02], ["Zn", -2.9, 0.11, -2.84], ["Mg", -0.02, 2.94, -2.81], ["Zn", 2.88, 0.1, 2.87], ["Mg", -0.01, 2.93, 2.84], ["Zn", 2.88, 2.95, 0.0], ["Zn", 2.96, 0.15, -2.9], ["Zn", -2.9, 2.97, 0.03], ["Zn", -2.96, 0.13, 2.93]], "-1": [["Se", -1.41, 0.96, -1.86], ["Se", 1.89, 0.99, 1.39], ["Zn", -1.86, 1.66, 0.59], ["Se", -1.34, -1.87, 1.3], ["Se", 1.61, -1.79, -1.44], ["Mg", 0.18, 2.37, 2.65], ["Mg", 0.2, 2.43, -3.07], ["Zn", -2.77, -0.53, 2.8], ["Zn", 3.16, 2.43, -0.13], ["Zn", 3.0, -0.44, -2.93], ["Zn", -2.72, -0.57, -3.18], ["Zn", 3.2, -0.53, 2.79], ["Mg", 0.21, -3.32, 2.69], ["Zn", -2.65, -3.36, -0.16], ["Se", -1.29, 3.96, 1.34], ["Se", 1.62, 3.81, -1.46]]}}}, "notes": {"on all the methods": ["Charges from +5 to −3 were calculated, in a supercell of 48 atoms whose images lie 9.9 Å apart. There, at one mean-value k-point, away from Γ, VASP relaxed 86 defect structures with PBEsol, and then, with r²SCAN, the best at each charge that the defect held. A relaxation stops, often at its first step in the second functional, once it is predicted to gain under 4 meV more in the first or 8 meV in the second (16 after its first step), and that gain is counted. One that runs out of steps may have up to 50 meV left. The size correction (after Kumagai and Oba) uses a static permittivity of 8.8. Of the structures in PBEsol, 40 began from random distortions, at charges of +3, +2, +1, 0, −1 and −2. Where PBEsol left other forms near the best there, the lowest few were relaxed in r²SCAN too. Last, five in PBEsol began from the best structure of a nearby charge, which led to a lower state at a charge of −1. That stage, with its finds carried to nearby charges, lowered the first supercell's own state by 0.33 eV at −1.", "Only the nearest neighbours are listed, so longer bonds may be left out.", "Every value leaves out spin–orbit coupling, which in r²SCAN narrows the host's gap by 0.12 eV (6%). It is strong in the 5d shell of Re, so any level or spin that involves that shell is less sure.", "The host was relaxed with its symmetry kept. On a coarser k-mesh that both codes took, VASP's gap with the supercell's PAW files differs from our DFT code's in HSE06 by −0.017 eV (−0.7%), and in DD-RSH-CAM by −0.040 eV (−1.2%).", "DD-RSH-CAM's share of exact exchange comes from the electronic permittivity in r²SCAN, and wasn't made self-consistent. Fitted to the screening in the random-phase approximation on r²SCAN's bands, its inverse range is 1.21 Å⁻¹.", "The search can still miss a lower structure. In 91 settled defects of a random sample, twelve further random starting structures at each charge that they held lowered the least energy at some Fermi level by over 0.1 eV in 11, in r²SCAN's first supercell. The median of those falls was 0.4 eV (17% of the gap), and the largest 1.9 eV. Counting unstable charges too, 27 of 424 states fell by over 0.1 eV. This record's values include no such further random structures.", "At a charge of −1, the search's last stage replaced its earlier state, for a gain of under 0.5 eV. That earlier state could still be the lower in a larger supercell or a hybrid.", "To scale any error here, 0.1 eV is 3.8% of this crystal's gap in HSE06. The tests and other runs of ours that the methods' notes cite mostly used earlier builds of the programs."], "on r²SCAN": ["At a charge of 0, HSE06's search found another spin lower, by up to 0.66 eV. That may not have been run or counted in r²SCAN, so its energy there may be too high, and a level wrong or missing.", "Aligned by the mean electrostatic potential, HSE06's valence-band top lies 0.35 eV below r²SCAN's, and its conduction-band bottom 0.17 eV above r²SCAN's, whose gap is 2.12 eV with the supercell's settings. Unless it is said below, a deep level stays put while those edges move, so its depth changes by that edge's shift.", "With r²SCAN, VASP also relaxed the states that are stable or nearly so in a larger supercell, of 96 atoms whose images lie 14.1 Å apart, and corrected them likewise. That changed their energies by −0.12 eV at +3, −0.09 eV at +2, −0.07 eV at +1, 0.00 eV at 0, −0.04 eV at 0 with the electron trapped and +0.02 eV at −1. The results include those changes, while the structures and the relaxation that follows a capture are the first cell's. Any other charge takes the change of the nearest one that was repeated without a trapped carrier. Counting from the valence-band top, the first cell alone gave (+3/+2) at 0.18 eV; (+2/+1) at 0.79 eV; (+1/0) at 1.86 eV; (0/−1) unsettled at 2.36 eV.", "At the level (+1/0) the electron is localised on a single Re (one with 4 Se neighbours). Its energy is taken from the orbital that it fills, in the distorted cell with that orbital empty, since r²SCAN would spread it out, and moves with the conduction-band bottom from r²SCAN to HSE06. The level (0/−1) isn't settled, since if the localised electron comes out too deep, it comes out too near the conduction band. The crossing (+1/−1) doesn't depend on that, and lies 2.15 eV above the valence-band top.", "At a charge of +3, with two unpaired electrons and 82% of the atoms' spin on one Re, it has 4 Se at 2.37 Å, where Zn had 4 Se at 2.46 Å. At a charge of +2, with one unpaired electron and 87% of the atoms' spin on one Re, it has 4 Se at 2.41 Å, where Zn had 4 Se at 2.46 Å. At a charge of +1, it has 4 Se at 2.44 Å, where Zn had 4 Se at 2.46 Å. At a charge of −1, with four unpaired electrons and 91% of the atoms' spin on one Re, it has 4 Se at 2.52 to 2.81 Å and 1 Zn at 2.56 Å, where Zn had 4 Se at 2.46 Å, and lies 0.5 Å off the site, and one Zn atom has moved 1.3 Å towards the defect's site. At a charge of 0 the defect has the localised electron. 69% of its orbital is on one Re. The Re's 4 bonds to Se, of 2.44 Å, lengthen by 0.02 Å.", "At a charge of +2 the defect can capture an electron from the conduction-band bottom, which frees 1.82 eV. The atoms then move, by 1.8 amu^½ Å in mass-weighted distance, and give 0.23 eV to phonons, so the emission peaks at 1.59 eV. Of that relaxation, 0.09 eV is the correction for the cell's size, mostly for the ions' polarisation beyond it. The motion and its forces are only those within the cell. By the forces that set off that motion, the phonons' mean energy is 26 meV, and so the Huang–Rhys factor is 8.7. That makes the band 0.18 eV wide at half its height in the cold, and 0.27 eV at 300 K. The two states' parabolas cross 2.8 eV up, which is the classical barrier to capture without light. Any error in HSE06's gap passes into these energies. Stiff modes rule the phonons' mean energy, so the Huang–Rhys factor is a lower bound. This isn't the light of a transition within Re's own d or f shells, which wasn't calculated. In our tests of an earlier version of this method in GaN, emission peaks were 0.15 to 0.9 eV too low, or 4 to 26% of its gap.", "Where Re has a partly filled d or f shell, its levels are less sure, since r²SCAN misplaces such a shell. The spin isn't settled, since in the first supercell, with four unpaired electrons the charge of +1 lies only about 0.15 eV higher than with none. That near the valence-band top, and at so high a charge, (+3/+2) may not lie in the gap at all, given the error of the correction for the cell's size.", "These numbers aren't settled, and are only for information. Counted from the valence-band top, the runs put the level (0/−1) at 2.41 eV.", "With the Fermi level at the valence-band top, the formation energy is 4.04 eV at a charge of +5 and 14.67 eV at −3. By these runs those charges are never stable, and in a larger cell the defect may not keep them.", "At a charge of +4, where it isn't stable, the last carriers may be the band's own, which only so small a cell holds near the defect. The size correction reaches 3.2 eV in the first supercell, so the energy at a charge of +4 and +3 is less sure. The level (+3/+2) lies inside r²SCAN's own valence band, and would leave the gap if it moved with that edge to HSE06's. The charge 0 is stable by only 0.26 eV, which is within this method's error, so it may not be stable at all. HSE06 often makes so wide a gap too narrow, by a few tenths of an eV or, in the widest, by over 2 eV, so levels may lie further from one edge or both than is given, and one just inside the true gap may be missed. The edges' error also passes into the formation energies of charged states, and of those with a shallow or localised carrier.", "The formation energies count from the elements at 0 K, and not from a real growth, since a compound that limits that is held out so that predictions can be checked on it. So they don't tell how readily the defect forms, and may be below zero."], "on HSE06": ["Our DFT code then relaxed the perfect cell and 15 of the defect's structures in HSE06, on the same lattice. The perfect cell's atoms hardly moved. The valence-band top and the gap of 2.64 eV are HSE06's by our DFT code for the crystal's own cell, whose atoms were relaxed likewise, but on a k-mesh and with its symmetry kept. That hardly changed the gap.", "At each structure's end our DFT code searched for a lower electronic state, with the net spin free. The atoms were held in that search, so it can miss a state that is lower only once they have moved. At a charge of 0 the state that counts is that search's, with five unpaired electrons, and lies 0.66 eV below the state with one unpaired electron from which the search began, which is part of its gain on relaxing.", "At a charge of +1 the defect was also relaxed from the structure and spin that it has in DD-RSH-CAM, which gave no clearly lower state that it holds tightly.", "With r²SCAN, VASP also relaxed the states that are stable or nearly so in a larger supercell, of 96 atoms whose images lie 14.1 Å apart, and corrected them likewise. That changed their energies by −0.12 eV at +3, −0.09 eV at +2, −0.07 eV at +1, −0.04 eV at 0 and +0.02 eV at −1. HSE06 wasn't run in that cell, and its energies at those charges are given the same changes. Any other charge takes the change of the nearest one that was repeated without a trapped carrier. Where its own electron is spread and not trapped, that state takes the change of the one without it.", "As the Fermi level rises through the gap, the defect's charge goes from +3 to +2, then +1, then 0. (+3/+2) lies 0.05 eV above the valence-band top and 2.58 eV below the conduction-band bottom. (+2/+1) lies 0.72 eV above the valence-band top and 1.92 eV below the conduction-band bottom. (+1/0) lies 1.38 eV above the valence-band top and 1.26 eV below the conduction-band bottom. No negative state was found to be stable in the gap (though the crossing (0/−1) lies only 0.30 eV inside the conduction band).", "Counting from the valence-band top, the study from r²SCAN's energies, in the same gap, has (+3/+2) at 0.21 eV; (+2/+1) at 0.82 eV; (+1/0) at 1.90 eV; (0/−1) unsettled at 2.41 eV. That study's energy at a charge of 0 isn't plain r²SCAN's, whose self-interaction tends to spread a carrier. The trapped electron's energy is taken from its orbital, as calculated in the same structure without that carrier.", "At a charge of +3, with two unpaired electrons and 66% of the atoms' spin on one Re, it has 4 Se at 2.36 Å, where Zn had 4 Se at 2.46 Å. At a charge of +2, with one unpaired electron and 72% of the atoms' spin on one Re, it has 4 Se at 2.39 Å, where Zn had 4 Se at 2.46 Å. At a charge of +1, it has 4 Se at 2.42 Å, where Zn had 4 Se at 2.46 Å. At a charge of 0, with five unpaired electrons and 77% of the atoms' spin on one Re, it has 4 Se at 2.55 to 2.58 Å, where Zn had 4 Se at 2.46 Å.", "The defect's own relaxation in HSE06 gained 0.03 eV at +5, 0.03 eV at +4, 0.02 eV at +3, 0.01 eV at +2, 0.02 eV at +1, 0.66 eV at 0, 0.02 eV at −1, 0.02 eV at −2 and 0.03 eV at −3. With self-interaction taken out, the study in r²SCAN traps an electron 0.74 eV from the conduction-band bottom, at a charge of 0. Methods can differ by half an eV or more on such a carrier, even on one structure.", "At a charge of +2 the defect can capture an electron from the conduction-band bottom, which frees 1.92 eV. The atoms then move, by 1.9 amu^½ Å in mass-weighted distance, and give 0.25 eV to phonons, so the emission peaks at 1.67 eV. Of that relaxation, 0.10 eV is the correction for the cell's size, mostly for the ions' polarisation beyond it. The motion and its forces are only those within the cell. By the forces that set off that motion, the phonons' mean energy is 28 meV, and so the Huang–Rhys factor is 9.2. That makes the band 0.20 eV wide at half its height in the cold, and 0.28 eV at 300 K. The two states' parabolas cross 2.7 eV up, which is the classical barrier to capture without light. Any error in HSE06's gap passes into these energies. Stiff modes rule the phonons' mean energy, so the Huang–Rhys factor is a lower bound. This isn't the light of a transition within Re's own d or f shells, which wasn't calculated. This hybrid's light, as it's calculated here, wasn't checked against measurement.", "Where Re has a partly filled d or f shell, its levels are less sure, since its starting structures and spins come from semilocal functionals, and a hybrid too can misplace such a shell. That near the valence-band top, and at so high a charge, (+3/+2) may not lie in the gap at all, given the error of the correction for the cell's size.", "HSE06 often makes so wide a gap too narrow, by a few tenths of an eV or, in the widest, by over 2 eV, so levels may lie further from one edge or both than is given, and one just inside the true gap may be missed."], "on DD-RSH-CAM": ["Our DFT code then relaxed the perfect cell and 14 of the defect's structures in DD-RSH-CAM, on the same lattice. The perfect cell's atoms moved by up to 0.02 Å, which gained 0.03 eV, and the defect's structures were given the same moves beforehand. The valence-band top and the gap of 3.37 eV are DD-RSH-CAM's by our DFT code for the crystal's own cell, whose atoms were relaxed likewise, but on a k-mesh and with its symmetry kept. That widened the gap by 0.01 eV. DD-RSH-CAM's share of exact exchange falls from 100% at short range to 17% at long range, which is the inverse of the crystal's electronic permittivity, and is half way between at 0.4 Å.", "At each structure's end our DFT code searched for a lower electronic state, with the net spin free. The atoms were held in that search, so it can miss a state that is lower only once they have moved. At a charge of +1 the state that counts is that search's, with four unpaired electrons, and lies 0.37 eV below the state with two unpaired electrons from which the search began, which is part of its gain on relaxing. At a charge of 0 the state that counts is that search's, with five unpaired electrons, and lies 0.98 eV below the state with one unpaired electron from which the search began, which is part of its gain on relaxing.", "With r²SCAN, VASP also relaxed the states that are stable or nearly so in a larger supercell, of 96 atoms whose images lie 14.1 Å apart, and corrected them likewise. That changed their energies by −0.12 eV at +3, −0.09 eV at +2, −0.07 eV at +1, −0.04 eV at 0 and +0.02 eV at −1. DD-RSH-CAM wasn't run in that cell, and its energies at those charges are given the same changes. Any other charge takes the change of the nearest one that was repeated without a trapped carrier. Where its own electron is spread and not trapped, that state takes the change of the one without it.", "As the Fermi level rises through the gap, the defect's charge goes from +3 to +2, then +1, then 0. (+3/+2) lies 0.29 eV above the valence-band top and 3.08 eV below the conduction-band bottom. (+2/+1) lies 0.83 eV above the valence-band top and 2.54 eV below the conduction-band bottom. (+1/0) lies 1.49 eV above the valence-band top and 1.88 eV below the conduction-band bottom. No negative state was found to be stable in the gap (though the crossing (0/−1) lies only 0.19 eV inside the conduction band).", "Counting from the valence-band top, the study from r²SCAN's energies, in HSE06's gap of 2.6 eV, has (+3/+2) at 0.21 eV; (+2/+1) at 0.82 eV; (+1/0) at 1.90 eV; (0/−1) unsettled at 2.41 eV. That puts (+3/+2) 2.43 eV, (+2/+1) 1.82 eV and (+1/0) 0.74 eV below HSE06's conduction-band bottom. That study's energy at a charge of 0 isn't plain r²SCAN's, whose self-interaction tends to spread a carrier. The trapped electron's energy is taken from its orbital, as calculated in the same structure without that carrier.", "At a charge of +3, with two unpaired electrons and 72% of the atoms' spin on one Re, it has 4 Se at 2.35 Å, where Zn had 4 Se at 2.47 Å. At a charge of +2, with one unpaired electron and 77% of the atoms' spin on one Re, it has 4 Se at 2.39 Å, where Zn had 4 Se at 2.47 Å. At a charge of +1, with four unpaired electrons and 79% of the atoms' spin on one Re, it has 4 Se at 2.49 Å, where Zn had 4 Se at 2.47 Å. At a charge of 0, with five unpaired electrons and 79% of the atoms' spin on one Re, it has 4 Se at 2.56 to 2.59 Å, where Zn had 4 Se at 2.47 Å.", "The defect's own relaxation in DD-RSH-CAM gained 0.05 eV at +5, 0.04 eV at +4, 0.04 eV at +3, 0.03 eV at +2, 0.41 eV at +1, 0.99 eV at 0, 0.05 eV at −1, 0.03 eV at −2 and 0.05 eV at −3. With self-interaction taken out, the study in r²SCAN traps an electron 0.74 eV from the conduction-band bottom, at a charge of 0. Methods can differ by half an eV or more on such a carrier, even on one structure.", "At a charge of 0 the defect can capture a hole from the valence-band top, which frees 1.49 eV. The atoms then move, by 4.6 amu^½ Å in mass-weighted distance, and give 0.49 eV to phonons, so the emission peaks at 1.00 eV. Of that relaxation, 0.12 eV is the correction for the cell's size, mostly for the ions' polarisation beyond it. The motion and its forces are only those within the cell. By the forces that set off that motion, the phonons' mean energy is 22 meV, and so the Huang–Rhys factor is 22. That makes the band 0.25 eV wide at half its height in the cold, and 0.39 eV at 300 K. The two states' parabolas cross 0.51 eV up, which is the classical barrier to capture without light. Any error in DD-RSH-CAM's gap passes into these energies. Stiff modes rule the phonons' mean energy, so the Huang–Rhys factor is a lower bound. This isn't the light of a transition within Re's own d or f shells, which wasn't calculated. This hybrid's light, as it's calculated here, wasn't checked against measurement.", "Where Re has a partly filled d or f shell, its levels are less sure, since its starting structures and spins come from semilocal functionals, and a hybrid too can misplace such a shell. That near the valence-band top, and at so high a charge, (+3/+2) may not lie in the gap at all, given the error of the correction for the cell's size."]}, "run_times": ["HSE06 single point, with a search for lower states, in our DFT code, 2 runs (48 atoms): 93 to 203 s each on 8 vCPUs (Intel Xeon).", "HSE06 relaxation, with a search for lower states, in our DFT code, 16 runs (48 atoms): 72 to 2,901 s each on 8 vCPUs (AMD EPYC, Intel Xeon).", "HSE06 band edges of the host in our DFT code, 2 runs (8 atoms): 8 to 10 s each on 16 vCPUs (AMD EPYC).", "HSE06 relaxation of the host's own cell in our DFT code (8 atoms): 14 s on 8 vCPUs (AMD EPYC).", "DD-RSH-CAM single point, with a search for lower states, in our DFT code, 2 runs (48 atoms): 267 to 1,930 s each on 8 vCPUs (AMD EPYC, Intel Xeon).", "DD-RSH-CAM relaxation, with a search for lower states, in our DFT code, 16 runs (48 atoms): 170 to 3,254 s each on 8 vCPUs (AMD EPYC, Intel Xeon).", "DD-RSH-CAM band edges of the host in our DFT code, 2 runs (8 atoms): 12 to 16 s each on 16 vCPUs (AMD EPYC).", "DD-RSH-CAM relaxation of the host's own cell in our DFT code (8 atoms): 32 s on 8 vCPUs (Intel Xeon).", "HSE06 single point of a reference in our DFT code, 2 runs (2 atoms): 20 to 24 s each on 8 vCPUs (AMD EPYC).", "r²SCAN single point, with a search for lower states, in our DFT code, 6 runs (48 atoms): 40 to 1,021 s each on 8 vCPUs (AMD EPYC, Intel Xeon).", "r²SCAN single point of a reference in our DFT code, 2 runs (2 atoms): 4 to 17 s each on 8 vCPUs (AMD EPYC, Intel Xeon).", "G₀W₀ of the host in our DFT code (8 atoms): 21 s on 16 vCPUs (Intel Xeon).", "G₀W₀ of a doped supercell in our DFT code (48 atoms): 124 s on 16 vCPUs (Intel Xeon)."]}